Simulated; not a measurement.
{"formula": "TaN", "space_group": "P-62m", "property": "optical response and colour of a metal", "method": {"name": "r²SCAN", "program": "dft", "known_error": "In our tests on 21 metals, its reflectance near 633 nm missed the measured one by 4 percentage points in the median, but by 19 to 28 in copper, TiN and AuAl₂, and in an earlier test by 38 in VN."}, "notes": ["The spectrum is that of independent particles, without local fields or spin–orbit coupling. The free electrons' damping isn't calculated, but taken as 0.1 eV. The transitions between bands are smeared by 0.1 eV, and their lifetimes, which would smooth peaks and dips, are left out.", "A reflectance is a flat surface's at normal incidence, and the colour is that of its mirror reflection in daylight. They and ε are means over polarisations. The film is free-standing and has that mean ε, and the sunlight is AM1.5G. The sphere is far smaller than the wavelength, and a value for a range is a mean over photon energy. The dip is the lowest clear local minimum from 390 to 750 nm, and its place is only rough.", "The lowest plasmon is taken as the first energy at which ε₁ rises through zero with an ε₂ under 2, or under 5 if that zero is sharp. The strongest peak of energy loss can lie far higher."], "values": {"unscreened_plasma_energy_of_free_electrons_eV": 3.24, "polarisation_of_plasmon_and_onset": "none, as they are those of the mean ε", "lowest_plasmon_eV": 0.66, "interband_onset_eV": 1.02, "width_of_clear_window_above_plasmon_eV": 0.35, "reflectance_percent": {"450 nm": 44, "550 nm": 41, "633 nm": 43, "650 nm": 44}, "permittivity_at_633_nm": {"ε1": 8.5, "ε2": 13}, "dip_in_reflectance": {"wavelength_nm": 570, "reflectance_percent": 41}, "interband_ε2": {"0.5 eV": 0.0, "0.75 eV": 0.02, "1 eV": 0.82, "1.25 eV": 15, "1.5 eV": 27, "2 eV": 12, "3 eV": 15, "5 eV": 7.5}, "colour_CIELAB": {"L*": 71, "a*": 1, "b*": -3, "C*": 3}, "sunlight_absorbed_by_an_opaque_piece_percent": 54, "daylight_through_a_10_nm_film_percent": 31, "width_of_hyperbolic_range_eV": 0.0, "absorption_of_a_small_sphere_in_water_um2_per_um3": {"400 to 700 nm": 10, "700 to 1350 nm": 2.8}, "mean_interband_ε2_from_800_to_2500_nm": 8.3}, "structure": {"cell": {"a": 5.2, "c": 2.91}, "sites": [["Ta", "1a", 0, 0, 0], ["Ta", "2d", "1/3", "2/3", 0.5], ["N", "3f", 0.3925, 0, 0]], "relaxed_in": "r²SCAN", "starting_structure": "a measured one from the Crystallography Open Database"}, "ground_state": {"method": "r²SCAN", "program": "dft", "energy_above_hull_meV_per_atom": 0, "magnetic_order": "none"}, "notes_on_the_results": {"notes": ["The free electrons' plasma energy is 3.24 eV (3.3 across c and 3.2 along c). With the transitions between bands, the lowest plasmon lies at 0.66 eV, where the mean ε₁ rises through zero and ε₂, with the free electrons' part, is 3.5. With such a loss a zero counts only if its width is under a fifth of its energy, and this one's is 0.09 eV, which depends on the assumed damping.", "Up to 8 eV, the mean ε₂ of the transitions between bands has local peaks of 27 at 1.5 eV, 19 at 3.7 eV and 10 at 6.8 eV. It first reaches 1 at 1.02 eV. It stays under 1 from the plasmon up to 1.02 eV, which is a clear window of 0.35 eV.", "Between 0.5 and 5 eV, a small sphere of it in water absorbs with its most prominent peak at 0.63 eV, where its cross-section for each volume is 16 μm² per μm³ and ε is −2.7 + 4.0i. By 5 eV that cross-section has risen further, to 40. The sphere's plasmon needs ε₁ near −3.5 and a small ε₂.", "From 3.79 eV to 5.46 eV, ε₁ is negative for one polarisation and positive for another, and that is the widest of several such stretches. But to count as hyperbolic it has to be larger in size than ε₂ in both, and no such range is 0.05 eV wide. Within that stretch it comes nearest at 4.55 eV, where ε is 3.0 + 6.3i across c and −4.6 + 9.8i along c."]}, "run_times": {"this_property": ["r²SCAN single point with independent-particle optics (6 atoms, 1,215 k-points, 38 empty bands): 20 min on 4 vCPUs (AMD EPYC)."]}}